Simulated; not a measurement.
{"material": "amorphous Al₅₀Ca₃₄B₁₆ oxynitride with 38% N", "nominal_atomic_percent": {"Al": 23.61, "B": 7.56, "Ca": 16.06, "N": 20.06, "O": 32.72}, "how_its_cells_were_made": "The learned potential PET-MAD-S 1.6 cooled 6 melts of about 100 atoms (starting temperature 3600 to 3900 K) at 99 to 110 K/ps, with its pressure corrected to DFT's, to 45% of their starting temperature, and then to 300 K in a few ps. VASP, in r²SCAN+rVV10 without spin, then relaxed each glass's atoms and volume at 0 K. Springs kept the hot anions from pairing. So fast a quench leaves more disorder than a real glass has, and the composition may really crystallise or unmix.", "caution": "Some of these results are doubtful; see the notes after them.", "cells": 6, "density": {"method": "The volume that VASP's r²SCAN+rVV10 gave after the learned potential's quench.", "known_error": "It was 4% from the measured density (root mean square) in 45 oxide glasses and dense films.", "g_per_cm3": 2.81}, "thermal_conductivity": {"method": "Calculated by the harmonic theory of Allen and Feldman, in r²SCAN+rVV10 without spin, by our plane-wave PAW DFT code. That relaxed each cell's atoms again at its volume, to 0.003 eV/Å, and found its force constants by perturbation theory, at 500 eV and Γ. They were interpolated to 4×4×4 wavevectors, with the long-ranged forces of the Born charges. A mode's diffusivity sums its couplings to the others by the heat flux, and we gave that sum's delta function a Gaussian's standard deviation of 1.3 to 1.4 meV, which is four spacings of the lower half of the modes. The modes have Bose–Einstein statistics, and the structure is frozen at every temperature. Anharmonicity, the long free paths of sound waves, any electrons' heat and a film's interfaces are left out.", "known_error": "It usually reads low, and it failed its check on films. For about 55 bulk oxide glasses at room temperature, it gave a median 0.8 of the measured value, and 0.65 to 1.1 for eight in ten. About a quarter of those were measured as diffusivities, which we multiplied by our own heat capacities. For 19 oxide and nitride films the median was 0.8 too, but that range was 0.5 to 1.6, and it predicted the changes between one laboratory's films no better than assuming none. In–Zn and In–Ga–Zn oxides read 0.45 to 0.75, and no oxide of Hf or Zr could be checked. Other temperatures are nearly unchecked, and the cold values can be much lower still, as Si₃N₄'s was at 100 K.", "numerical_tests": "In tests on three to fourteen oxide cells each, other k-points, a higher cutoff or HSE06 moved the value at 300 K by under 2%. Twice the atoms moved Al₂O₃'s by 2%, and SiO₂'s by −1 ± 8%. VASP's force constants, with our own sum, agreed within 3% in two cells.", "at_300_k_w_per_m_k": 0.996, "its_standard_error_over_the_cells": 0.01, "by_cell_at_300_k_w_per_m_k": {"1": 0.961, "2": 1.01, "3": 1.02, "4": 0.974, "5": 1.04, "6": 0.975}, "thermal_diffusivity_at_300_k_mm2_per_s": 0.459, "by_temperature_w_per_m_k": {"100 K": 0.488, "150 K": 0.695, "200 K": 0.835, "250 K": 0.93, "300 K": 0.996, "400 K": 1.08, "500 K": 1.13, "600 K": 1.15}}, "minimum_thermal_conductivity": {"method": "Cahill and Pohl's formula, for comparison, with the speeds of sound from Voigt's averages of VASP's r²SCAN+rVV10 elastic constants. For those a learned potential proposed how the ions follow a strain.", "known_error": "For about 75 oxides and nitrides, the value at 300 K was a median 1.0 times the measured one, and 0.7 to 1.6 for eight in ten. Such cells' Young's moduli average about a fifth under the measured ones, so the speeds are probably a tenth low.", "longitudinal_and_transverse_speeds_km_per_s": [6.91, 3.71], "at_300_k_w_per_m_k": 1.2, "at_high_temperature_w_per_m_k": 1.5}, "thermodynamics": {"method": "Our harmonic sums over the same r²SCAN+rVV10 modes of our DFT code, at constant volume.", "known_error": "They weren't checked against measurements. They leave out anharmonicity, expansion, the glass transition and the configurational entropy.", "heat_capacity_j_per_g_k": {"100 K": 0.276, "150 K": 0.443, "200 K": 0.579, "250 K": 0.687, "300 K": 0.772, "400 K": 0.889, "500 K": 0.962, "600 K": 1.01}, "vibrational_entropy_at_300_k_j_per_k_and_mole_of_atoms": 15.8, "zero_point_energy_mev_per_atom": 87.9}, "vibrations": {"method": "Our sums over the same harmonic r²SCAN+rVV10 modes and Allen–Feldman diffusivities of our DFT code, with the cells pooled. A participation ratio is 1 where all atoms share a mode's energy equally.", "known_error": "They weren't checked against measurements. In four cells of various glasses, VASP's wavenumbers agreed within about 5 cm⁻¹ (root mean square). So small a cell describes the lowest band poorly, and overstates a localised mode's participation ratio.", "columns": ["per cent of the modes", "their mean diffusivity in mm²/s", "per cent of the conductivity at 300 K", "their mean participation ratio at Γ", "per cent of the infrared intensity at Γ, by the Born charges of every cell"], "by_wavenumber_per_cm": {"0 to 100": [4.8, 0.916, 14.1, 0.26, 0.9], "100 to 200": [14.6, 0.644, 29.2, 0.35, 3.5], "200 to 300": [16.0, 0.521, 24.0, 0.44, 6.3], "300 to 400": [14.3, 0.417, 15.5, 0.44, 8.9], "400 to 500": [11.3, 0.329, 8.4, 0.38, 10.2], "500 to 600": [8.9, 0.232, 3.9, 0.3, 8.3], "600 to 700": [8.6, 0.164, 2.2, 0.22, 13.6], "700 to 800": [8.0, 0.155, 1.5, 0.16, 15.4], "800 to 900": [5.6, 0.167, 0.9, 0.11, 9.4], "900 to 1000": [2.4, 0.101, 0.2, 0.06, 3.5], "1000 to 1100": [0.9, 0.022, 0.0, 0.04, 1.4], "1100 to 1200": [1.5, 0.03, 0.0, 0.03, 3.2], "1200 to 1300": [0.9, 0.034, 0.0, 0.03, 2.9], "1300 to 1400": [0.6, 0.074, 0.0, 0.02, 3.3], "1400 to 1500": [0.3, 0.027, 0.0, 0.02, 1.3], "1500 to 1600": [0.1, 0.018, 0.0, 0.02, 0.3], "1700 to 1800": [0.3, 0.047, 0.0, 0.02, 2.3], "1800 to 1900": [0.7, 0.042, 0.0, 0.02, 5.0], "1900 to 2000": [0.1, 0.01, 0.0, 0.02, 0.3]}}, "dielectric_response": {"method": "Perturbation theory in r²SCAN+rVV10 by our DFT code, on a shifted 2×2×2 mesh, with the ions' part from the harmonic modes at Γ. One soft mode can dominate that part in a cell, so these are medians over every cell.", "known_error": "These weren't themselves checked against measurements. In 356 oxide cells both constants were a median 2% above those of a method in VASP, whose static constant erred by about 25% against measured oxides. That one was 1.6 to 1.8 times too high for five of nine films with much La or Zr, and only 0.4 to 0.6 of the four highest measured constants, those of Nb₂O₅, SrTa₂O₆, LaLuO₃ and a bismuth borate.", "electronic_dielectric_constant": 3.33, "static_dielectric_constant": 10.6, "mean_born_charges_e": {"Al": 2.52, "B": 1.59, "Ca": 2.35, "N": -2.22, "O": -2.0}}, "notes_on_the_results": {"caution": ["In these cells, as last relaxed in r²SCAN+rVV10 by our DFT code, boron has only two neighbours within 2 Å at 19 of 45 sites. The learned potential's fast quench often leaves such atoms, which a real glass needn't have. In r²SCAN+rVV10, cells with them typically have a harmonic mode at 1,800 to 2,100 cm⁻¹, which cells without them lack."]}, "run_times": ["r²SCAN+rVV10 relaxation, perturbation theory with a field and Allen–Feldman sums in our DFT code, 6 runs (97 to 102 atoms): 268 to 513 s each on 16 vCPUs (AMD EPYC)."]}